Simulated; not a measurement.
{"material": "Zr5Pb3Si", "space_group": "P6_3/mcm (193)", "method": "Plane-wave PAW DFT in our DFT code, on a perfect, fully ordered crystal, which may really be disordered, or stable only at another pressure or temperature. The main method, r²SCAN, relaxed it at 0 K within its space group, and searched its primitive cell for a lower electronic or magnetic state. Its Fermi surface is in r²SCAN, PBEsol, LAK (the meta-GGA of Lebeda, Aschebrock and Kümmel), HSE06 and r²SCAN with spin–orbit coupling, all from that structure and any moments, with no further search. Spin–orbit coupling is left out unless it's named. The interpolated bands were cut into sheets at a row of energies, for a thermal mean at 295 K, and Chambers's formula was summed over the electrons' semiclassical orbits on them, without magnetic breakdown. Except in any section on phonons, the scattering isn't calculated. Every state is assumed to have either the same mean free path λ or the same relaxation time, whose size then cancels from the weak-field Hall coefficient. In r²SCAN, PBEsol, LAK, HSE06 and r²SCAN with spin–orbit coupling the sheets are the program's coarser ones, since the run with the usual ones failed. The Hall tensors for assumed scattering in r²SCAN, PBEsol, LAK, HSE06 and r²SCAN with spin–orbit coupling, at 295 K, and any bands' parts of them, come instead from further runs, in which our own code summed the weak-field limit of Chambers's formula over the sheets' triangles, with no orbits. Those sheets were cut at the usual accuracy. In HSE06 that sum took a denser row of energies, since its terms change sharply with energy.", "definitions": "The Hall tensor R is that of E = (R B) × J, and is negative for electrons. Its mean is a third of its trace. The Hall density is 1/|eR|, from that mean, and counts the carriers only for a single round pocket. ρλ is the resistivity times an equal path, and its mean is that of the mean conductivity. The Hall mobility is the size of the mean R over the mean resistivity, so in an anisotropic metal it mixes directions. It's left out where the anisotropy is extreme, or puts it above the mobility for every choice of axes. The ballistic conductance is per area of the named plane. x lies along a, y in the plane of a and b, and z at right angles to both.", "tests": "Our tests, as shares of a Hall tensor's largest component (or of 0.5e-10 m³/C, if that is more), for assumed scattering: in the main method, finer meshes and sheets moved about 4,000 metals' tensors at 0 K by a median 0.3%, about one in 100 by over 10%, and the worst by 56%. Our own sum over the triangles stands in for the orbits where the usual sheets failed, where ρλ differs over tenfold between directions, or where the tensors at 0 and 295 K lie very far apart. In PBEsol, VASP with BoltzTraP2 repeated 131 cells of up to 8 atoms within a median 2.5% for equal paths and 5% for equal times, though a tenth were over about 20% off, and the worst 73%. The finer settings moved the mean transverse magnetoresistance at 100 T nm by a median 0.3% of itself and up to 20%, where it's over 0.001%. HSE06's k-mesh is twice as coarse as the others', and neither it nor the phonons' meshes were tested.", "lab_check": "Our Hall coefficients missed their lab check, which was fixed beforehand for equal paths. In 15 nonmagnetic compounds at room temperature, two of them silicides and none an aluminide, the main method's differed from the measured ones by a median 59%, with one sign wrong, and 5 of 14 elements' signs were wrong too. For equal times the compounds' differed by 57%, with no sign wrong. With the phonons' own scattering they differed by 39%, with no sign wrong, in the 14 that gave a value. Most of the measurements are of films or were read off figures, and three doubtful ones were left out. Other studies of three of our worst misses, which we looked for only afterwards, differ from those used by up to tenfold and lie nearer to ours, so these figures may overstate our errors up to twofold.", "series": ["Crystals in P6_3/mcm with 2 Si, 4+6 Zr and 6 X in the primitive cell: Hall coefficients", "Crystals in P6_3/mcm with 6 Pb, 4+6 Zr and 2 X in the primitive cell: Hall coefficients"], "doubts": ["Some of these results are doubtful; see the notes after them."], "with_the_phonons'_scattering": "Its phonons weren't calculated, so its stability is unchecked too.", "Hall_coefficient_at_295_K_for_assumed_scattering_1e-10_m3_C": {"r²SCAN": {"equal_mean_free_paths": {"field along a": -0.012, "field along c": 5.18, "mean": 1.72}, "equal_relaxation_times": {"field along a": -1.99, "field along c": 2.16, "mean": -0.603}}, "PBEsol": {"equal_mean_free_paths": {"field along a": -0.332, "field along c": 7.18, "mean": 2.17}, "equal_relaxation_times": {"field along a": -2.4, "field along c": 4.75, "mean": -0.015}}, "LAK": {"equal_mean_free_paths": {"field along a": 0.615, "field along c": 3.74, "mean": 1.66}, "equal_relaxation_times": {"field along a": -1.37, "field along c": 0.622, "mean": -0.708}}, "HSE06": {"equal_mean_free_paths": {"field along a": 0.32, "field along c": 0.783, "mean": 0.474}, "equal_relaxation_times": {"field along a": -1.75, "field along c": -1.84, "mean": -1.78}}, "r²SCAN with spin–orbit coupling": {"equal_mean_free_paths": {"field along a": -0.3, "field along c": 5.56, "mean": 1.65}, "equal_relaxation_times": {"field along a": -1.06, "field along c": 3.58, "mean": 0.488}}}, "its_mean_for_equal_paths": {"sign": "All 5 methods with a value have it positive, though they share that assumption.", "range_across_methods_1e-10_m3_C": 1.7, "as_percent_of_their_mean_size": 110.0, "equal_times_give_the_opposite_sign_in": ["r²SCAN", "LAK", "HSE06"]}, "from_that_mean": {"PBEsol": {"sign": "as of holes", "Hall_density_1e22_per_cm3": 2.88, "Hall_density_per_atom": 0.634, "Hall_mobility_for_each_nm_of_path_cm2_V_s": 0.932}, "r²SCAN with spin–orbit coupling": {"sign": "as of holes", "Hall_density_1e22_per_cm3": 3.78, "Hall_density_per_atom": 0.832, "Hall_mobility_for_each_nm_of_path_cm2_V_s": 0.679}}, "by_band_in_r²SCAN_for_equal_paths": {"about": "The bands near the Fermi level, upwards in energy, but for those with next to no part. Two that a screw axis sticks together on a face of the zone count as one.", "bands": [{"percent_of_the_conductivity": 0.0, "part_of_the_mean_Hall_coefficient_1e-10_m3_C": 0.011}, {"percent_of_the_conductivity": 0.4, "part_of_the_mean_Hall_coefficient_1e-10_m3_C": 0.346}, {"percent_of_the_conductivity": 56.6, "part_of_the_mean_Hall_coefficient_1e-10_m3_C": 7.13}, {"percent_of_the_conductivity": 42.9, "part_of_the_mean_Hall_coefficient_1e-10_m3_C": -5.77}]}, "magnetoresistance": {"about": "The rise of the resistivity in a field, in % and to no finer than 0.001, for equal paths. It depends only on the field times the path. A mean is over fields and currents along x, y and z. These values have no lab check.", "transverse_mean": {"r²SCAN": {"100 T nm": 4.0, "1000 T nm": 79.0}, "PBEsol": {"100 T nm": 4.0, "1000 T nm": 80.0}, "LAK": {"100 T nm": 4.1, "1000 T nm": 79.0}, "HSE06": {"100 T nm": 4.0, "1000 T nm": 76.0}, "r²SCAN with spin–orbit coupling": {"100 T nm": 3.5, "1000 T nm": 79.0}}, "longitudinal_mean": {"r²SCAN": {"100 T nm": 2.0, "1000 T nm": 26.0}, "PBEsol": {"100 T nm": 2.1, "1000 T nm": 28.0}, "LAK": {"100 T nm": 2.0, "1000 T nm": 25.0}, "HSE06": {"100 T nm": 2.0, "1000 T nm": 25.0}, "r²SCAN with spin–orbit coupling": {"100 T nm": 1.5, "1000 T nm": 21.0}}, "in_r²SCAN_at_100_T_nm": {"field along x": {"current along x": 2.6, "current along y": 5.0, "current along z": 4.3}, "field along y": {"current along x": 4.9, "current along y": 2.6, "current along z": 4.3}, "field along z": {"current along x": 2.9, "current along y": 2.9, "current along z": 0.91}}}, "Fermi_surface": {"r²SCAN": {"rho_lambda_1e-16_ohm_m2": {"along a": 30.7, "along c": 15.5, "mean": 23.1}, "mean_speed_1e5_m_s": 3.4, "ballistic_conductance_1e15_S_m2": {"(0001)": 0.403, "(10-10)": 0.254, "(11-20)": 0.258, "(10-11)": 0.371}}, "PBEsol": {"rho_lambda_1e-16_ohm_m2": {"along a": 33.0, "along c": 14.7, "mean": 23.3}, "mean_speed_1e5_m_s": 3.18, "ballistic_conductance_1e15_S_m2": {"(0001)": 0.418, "(10-10)": 0.242, "(11-20)": 0.246, "(10-11)": 0.378}}, "LAK": {"rho_lambda_1e-16_ohm_m2": {"along a": 29.5, "along c": 16.0, "mean": 23.1}, "mean_speed_1e5_m_s": 3.45, "ballistic_conductance_1e15_S_m2": {"(0001)": 0.394, "(10-10)": 0.262, "(11-20)": 0.267, "(10-11)": 0.368}}, "HSE06": {"rho_lambda_1e-16_ohm_m2": {"along a": 29.2, "along c": 16.1, "mean": 23.0}, "mean_speed_1e5_m_s": 3.95, "ballistic_conductance_1e15_S_m2": {"(0001)": 0.393, "(10-10)": 0.263, "(11-20)": 0.269, "(10-11)": 0.368}}, "r²SCAN with spin–orbit coupling": {"rho_lambda_1e-16_ohm_m2": {"along a": 32.2, "along c": 16.4, "mean": 24.3}, "mean_speed_1e5_m_s": 3.19, "ballistic_conductance_1e15_S_m2": {"(0001)": 0.381, "(10-10)": 0.242, "(11-20)": 0.246, "(10-11)": 0.353}}}, "at_0_K": {"Hall_coefficient_1e-10_m3_C": {"r²SCAN": {"equal_mean_free_paths": {"field along a": -0.299, "field along c": 12.1, "mean": 3.84}, "equal_relaxation_times": {"field along a": -2.42, "field along c": 5.46, "mean": 0.209}}}, "largest_change_of_a_component_with_finer_meshes_and_sheets_in_r²SCAN": {"equal_mean_free_paths": {"1e-10_m3_C": 0.035, "percent_of_the_largest_component": 0.3}, "equal_relaxation_times": {"1e-10_m3_C": 0.023, "percent_of_the_largest_component": 0.4}}}, "copper_calculated_likewise": {"Hall_coefficient_at_295_K_1e-10_m3_C": {"with_the_phonons'_scattering": {"r²SCAN": -0.399, "PBEsol": -0.389, "RPBE": -0.477}, "equal_mean_free_paths": {"r²SCAN": -0.357, "PBEsol": -0.358, "LAK": -0.35, "HSE06": -0.375}, "equal_relaxation_times": {"r²SCAN": -0.452, "PBEsol": -0.453, "LAK": -0.444, "HSE06": -0.472}}, "transverse_magnetoresistance_at_100_T_nm_percent": {"r²SCAN": 0.027, "PBEsol": 0.027, "LAK": 0.027, "HSE06": 0.028}}, "structure_in_r²SCAN": {"conventional_cell": {"lengths_A": [8.7818, 8.7818, 5.9383], "angles_deg": [90.0, 90.0, 120.0]}, "primitive_vectors_A": [[8.7818, 0.0, 0.0], [-4.3909, 7.6053, 0.0], [0.0, 0.0, 5.9383]], "fractional_sites": [["Zr", 0.3333, 0.6667, 0.0], ["Zr", 0.6667, 0.3333, 0.5], ["Zr", 0.6667, 0.3333, 0.0], ["Zr", 0.3333, 0.6667, 0.5], ["Zr", 0.2542, 0.0, 0.25], ["Zr", 0.0, 0.2542, 0.25], ["Zr", 0.7458, 0.7458, 0.25], ["Zr", 0.7458, 0.0, 0.75], ["Zr", 0.0, 0.7458, 0.75], ["Zr", 0.2542, 0.2542, 0.75], ["Pb", 0.6055, 0.0, 0.25], ["Pb", 0.0, 0.6055, 0.25], ["Pb", 0.3945, 0.3945, 0.25], ["Pb", 0.3945, 0.0, 0.75], ["Pb", 0.0, 0.3945, 0.75], ["Pb", 0.6055, 0.6055, 0.75], ["Si", 0.0, 0.0, 0.0], ["Si", 0.0, 0.0, 0.5]]}, "notes_on_the_results": {"doubts": ["In HSE06 the program warned of a possible lower state, with a gap or unpaired spins, though true metals can get that warning too. None was searched for.", "The mean Hall coefficient's sign depends on the scattering: r²SCAN's for equal paths is the opposite of that for equal times, and so may be wrong.", "In r²SCAN its bands' parts of the mean Hall coefficient for equal paths nearly cancel, so unequal scattering could change even its sign.", "In r²SCAN and LAK the Hall tensor's terms change sharply with energy, which our row of energies may not resolve, so at 295 K it may be 10% off or more."]}, "run_times": ["r²SCAN relaxation of the crystal, with a search for lower electronic states, in our DFT code (18 atoms): 136 s on 32 vCPUs (AMD EPYC).", "r²SCAN Fermi sheets at 295 K, with their orbits in a magnetic field, in our DFT code, in which at least one calculation stopped for want of memory: 73 s on 16 vCPUs (AMD EPYC).", "r²SCAN Fermi sheets at 295 K, with their orbits in a magnetic field, in our DFT code (18 atoms): 203 s on 16 vCPUs (Intel Xeon).", "r²SCAN Fermi sheets at 0 K, with their orbits in a magnetic field, in our DFT code, 2 runs (18 atoms): 83 to 106 s each on 16 vCPUs (AMD EPYC, Intel Xeon).", "PBEsol Fermi sheets at 295 K, with their orbits in a magnetic field, in our DFT code, in which at least one calculation stopped for want of memory: 90 s on 16 vCPUs (Intel Xeon).", "PBEsol Fermi sheets at 295 K, with their orbits in a magnetic field, in our DFT code (18 atoms): 84 s on 16 vCPUs (AMD EPYC).", "LAK Fermi sheets at 295 K, with their orbits in a magnetic field, in our DFT code, in which at least one calculation stopped for want of memory: 64 s on 16 vCPUs (AMD EPYC).", "LAK Fermi sheets at 295 K, with their orbits in a magnetic field, in our DFT code (18 atoms): 66 s on 16 vCPUs (AMD EPYC).", "HSE06 Fermi sheets at 295 K, with their orbits in a magnetic field, in our DFT code, in which at least one calculation stopped for want of memory: 265 s on 16 vCPUs (Intel Xeon).", "HSE06 Fermi sheets at 295 K, with their orbits in a magnetic field, in our DFT code (18 atoms): 115 s on 16 vCPUs (Intel Xeon).", "r²SCAN with spin–orbit coupling Fermi sheets at 295 K, with their orbits in a magnetic field, in our DFT code, in which at least one calculation stopped for want of memory: 330 s on 16 vCPUs (Intel Xeon).", "r²SCAN with spin–orbit coupling Fermi sheets at 295 K, with their orbits in a magnetic field, in our DFT code (18 atoms): 164 s on 16 vCPUs (AMD EPYC).", "r²SCAN Fermi sheets at 295 K, for the sum over their triangles, in our DFT code (18 atoms): 657 s on 16 vCPUs (Intel Xeon).", "PBEsol Fermi sheets at 295 K, for the sum over their triangles, in our DFT code (18 atoms): 900 s on 16 vCPUs (Intel Xeon).", "LAK Fermi sheets at 295 K, for the sum over their triangles, in our DFT code (18 atoms): 470 s on 16 vCPUs (AMD EPYC).", "HSE06 Fermi sheets at 295 K, for the sum over their triangles, in our DFT code, 2 runs (18 atoms): 1,223 to 3,215 s each on 16 vCPUs (Intel Xeon).", "r²SCAN with spin–orbit coupling Fermi sheets at 295 K, for the sum over their triangles, in our DFT code, in which at least one calculation stopped for want of memory: 280 s on 16 vCPUs (Intel Xeon).", "r²SCAN with spin–orbit coupling Fermi sheets at 295 K, for the sum over their triangles, in our DFT code (18 atoms): 460 s on 32 vCPUs (AMD EPYC)."]}